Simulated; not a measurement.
{"step": "tmeda* → CH3N(CH3)CH2CHN(CH3)CH3* + H*", "abbreviations": {"tmeda": "tetramethylethylenediamine, C6H16N2"}, "face": "NiSi(010)", "about": "Part of a network of reactions for the thermal atomic layer deposition of NiSi on itself. The slab was cut from the crystal at rev-vdW-DF2's lattice (a = 5.156, b = 3.364, c = 5.600 Å), and is 6.7 Å thick, with its lowest 40% of atoms held and Ni and Si outermost. In rev-vdW-DF2 its surface energy is 16% above that of the lowest face that was tried, (111), at chemical potentials midway between those of the film's equilibria with its two neighbouring solids. In rev-vdW-DF2's tests of this slab with Cl, CO and an adatom, a finer k-mesh than the energies' moved an energy of adsorption by up to 0.01 eV (0.9%), a wider cell (where the site was the same) by 0.05 eV (3.9%), and more held layers by 0.03 eV (2.3%), where the percentages are of those energies' mean size. Large adsorbates in the wide cell also shift the top atoms sideways, by up to 0.5 Å, which those tests don't cover. ", "method": "Plane-wave PAW DFT in our DFT code. rev-vdW-DF2 made the structures and vibrations, from starts that learned potentials proposed, and r²SCAN+rVV10, optB88-vdW and RPBE are single points on those structures. optB88-vdW is close kin to rev-vdW-DF2, so their agreement shows little, and RPBE has no dispersion, so it binds large fragments too weakly. A star marks what is adsorbed. Each fragment is alone in its cell on a clean face, where a film that grows is crowded and rough. Energies are electronic, with no zero-point energy unless they say so. The slab is Ni40Si40, with its lowest 32 atoms held, in a cell of 1.16 nm² by 25 Å, with a dipole correction. Its k-mesh is 2×2 shifted for structures and 3×3 shifted for energies, which are extrapolated from a Gaussian smearing of 0.2 eV. Each energy had a search for lower electronic states. rev-vdW-DF2's also tested for a magnet, and the other methods have spin only where it found one. Wavenumbers are with the slab held still, so by the reduced mass the stretch of a bond to one of its atoms is too low, by up to about half where that atom is much the lighter. Reactants and products are each at their lowest found, and apart, from runs that aren't among those timed here. Free molecules and solids were relaxed in rev-vdW-DF2 too, in cells and meshes of their own, and each method has one cutoff for them and the slab. Atoms count as bonded within 1.22 times the sum of their covalent radii plus 0.1 Å, and hollows of different stacking aren't told apart.", "search": "The learned potential PET-MAD began 18 scans and 40 guesses with the bonds half made, and refined the lowest, which it also tried at 24 other places. Another learned potential climbed from 32 copies of the lowest tops. DFT tried 4 of the lowest paths, and a lower one may exist. Moves between sites and conformers are taken to be faster than the step. One calculator jumped between all these structures, which is the likely cause of any warning on its trajectory's energy.", "known_errors": ["Against 15 barriers of small molecules on Ru, Rh, Ir and NiAl, derived from measurements (three are those of functionals that match molecular beams, one of them RPBE), the mean absolute error was 0.41 eV (46% of the mean size) in rev-vdW-DF2, 0.50 (55%) in r²SCAN+rVV10, 0.35 (39%) in optB88-vdW and 0.16 (18%) in RPBE. On average rev-vdW-DF2 put the 7 from the gas 0.56 eV (77%) too low, the 5 splittings on the surface 0.29 eV (31%) too low and the 3 recombinations 0.28 eV (22%) too high. In rev-vdW-DF2, 29 differences between them of over 0.2 eV (0.87 on average) were 58% off, and 86% had the right sign. So rev-vdW-DF2 missed our pass mark (0.2 eV and 25%, with differences under 50% off and 85% right in sign). RPBE met it. Trends between faces are barely tested. No measured case had a halogen, a precursor or a large ligand, or was on Mo or a silicide.", "A random 162 steps were searched again on PET-MAD alone, about three times as hard and from another seed. In rev-vdW-DF2 its top was over 0.1 eV lower (about 14% of a typical barrier) in 24, and that much higher in 11. Only 10 of the lower ones were converged saddles that lead to the products, and those were at most 0.5 eV lower.", "As a test of the program alone, VASP made r²SCAN+rVV10 single points on the same structures for 1099 steps of smaller fragments without spin. Its barriers differed from our DFT code's by a mean 0.004 eV (0.6% of their mean size), and by at most 0.03."], "outcome": "The top is a saddle that was converged on DFT's forces, with a negative curvature along its mode. DFT relaxations from its two sides gave the structures before and after it. Those could stop at 0.05 eV/Å, so either may be a shelf and no true minimum.", "top_above_the_reactants_eV": {"rev-vdW-DF2": 1.05, "r²SCAN+rVV10": 1.21, "optB88-vdW": 1.08, "RPBE": 0.9, "range": "0.31 eV, 29% of their mean size (0.16 eV without RPBE)"}, "top_above_the_free_molecule_eV": {"rev-vdW-DF2": -0.48, "r²SCAN+rVV10": -0.67, "optB88-vdW": -0.49, "RPBE": 1.28, "range": "1.95 eV, 267% of their mean size (0.19 eV without RPBE)", "signs": "differ, but only by RPBE's"}, "reaction_energy_eV": {"rev-vdW-DF2": -0.78, "r²SCAN+rVV10": -1.0, "optB88-vdW": -0.75, "RPBE": -0.55, "range": "0.45 eV, 58% of their mean size (0.25 eV without RPBE)", "signs": "agree"}, "rates": {"about": "By transition-state theory, at kT/h over the highest in free energy of the top and the two sides, with no tunnelling, diffusion or count of equivalent paths. Where two fragments meet, a constant is per site, and is to be multiplied by both coverages. The adsorbate's atoms vibrate harmonically on a rigid slab, with imaginary modes and those under 50 cm⁻¹ raised to that, which understates the entropy of what is loosely bound.", "°C": [200, 300, 400], "forward": {"rev-vdW-DF2_zero_point_change_to_the_top_eV": -0.21, "rev-vdW-DF2_prefactor_over_the_top_at_300_°C_per_s": "3.6e+13", "log10_rate_constant_per_s": {"rev-vdW-DF2": [4.5, 6.2, 7.4], "r²SCAN+rVV10": [2.9, 4.8, 6.2], "optB88-vdW": [4.2, 5.9, 7.2], "RPBE": [6.1, 7.5, 8.5], "range": [3.2, 2.7, 2.3], "range_without_RPBE": [1.6, 1.4, 1.2]}}, "backward": {"rev-vdW-DF2_zero_point_change_to_the_top_eV": -0.08, "rev-vdW-DF2_prefactor_over_the_top_at_300_°C_per_s": "1.7e+14", "log10_rate_constant_per_s": {"rev-vdW-DF2": [-4.5, -1.2, 1.2], "r²SCAN+rVV10": [-8.5, -4.5, -1.6], "optB88-vdW": [-4.5, -1.1, 1.2], "RPBE": [-0.5, 2.2, 4.0], "range": [8.0, 6.7, 5.6], "range_without_RPBE": [4.0, 3.4, 2.8]}}, "from_the_gas": {"about": "Of an ideal gas that is trapped at every collision, and then either leaves or takes this step, on 15 sites a nm².", "collisions_per_site_and_s_at_10_Pa": [7500.0, 6800.0, 6300.0], "log10_chance_per_collision": {"rev-vdW-DF2": [-0.2, -0.7, -1.2], "r²SCAN+rVV10": [0.0, 0.0, -0.2], "optB88-vdW": [-0.1, -0.6, -1.1], "RPBE": [-18.4, -16.1, -14.4], "range": [18.4, 16.1, 14.2], "range_without_RPBE": [0.2, 0.7, 1.0]}}}, "in_rev-vdW-DF2": {"apart": {"tmeda*": "N to 1 Si (×2)", "CH3N(CH3)CH2CHN(CH3)CH3*": "N to 1 Si (×2); C to 1 Si", "H*": "H to 1 Si"}, "along_the_path": {"before": {"eV_against_the_top_on_the_structures_mesh": -0.77, "parting_C13–H14_Å": 1.14, "bonded": "N to 1 Si"}, "top": {"eV_against_the_top_on_the_structures_mesh": 0.0, "parting_C13–H14_Å": 1.74, "bonded": "N to 1 Si; C to 1 Ni; H to 2 Ni"}, "after": {"eV_against_the_top_on_the_structures_mesh": -0.13, "parting_C13–H14_Å": 2.25, "bonded": "N to 1 Si; C to 1 Ni; H to 2 Ni"}}, "at_the_top": {"bonds_to_the_slab_Å": {"N5–Si(s)": [2.15], "C13–Ni(s)": [2.35], "H14–Ni(s)": [1.59, 1.76]}, "own_bonds_Å": {"C1–N5": 1.49, "N5–C6": 1.49, "N5–C10": 1.5, "C10–C13": 1.52, "C13–N16": 1.4, "N16–C17": 1.45, "N16–C21": 1.45}, "bader_charge_e": -0.07, "bader_charges_e": {"C1": 0.26, "N5": -1.07, "C6": 0.27, "C10": 0.28, "C13": 0.29, "N16": -1.02, "C17": 0.33, "C21": 0.34}, "work_function_eV": {"clean": 5.01, "with_it": 3.37}, "d_band_centre_of_the_bonded_atoms_when_clean_eV": -1.77, "largest_move_of_a_slab_atom_Å": 0.27, "wavenumbers_cm-1": "498i 52 78 87 113 125 160 169 191 200 213 226 273 299 306 320 353 418 448 490 518 587 721 783 809 880 927 972 1001 1034 1040 1061 1068 1093 1113 1132 1151 1192 1214 1279 1310 1330 1370 1380 1384 1400 1410 1410 1416 1419 1423 1429 1433 1442 1447 1451 1520 2745 2831 2857 2891 2907 2918 2967 2982 2988 2995 3003 3024 3026 3033 3070", "structure_Å": "C1 0.00 0.00 2.74; H2 -0.13 1.04 2.41; H3 -0.07 -0.06 3.84; H4 0.98 -0.36 2.40; N5 -1.07 -0.85 2.13; C6 -0.86 -2.24 2.59; H7 0.15 -2.56 2.31; H8 -0.98 -2.29 3.69; H9 -1.57 -2.92 2.11; C10 -2.36 -0.29 2.64; H11 -2.44 0.73 2.22; H12 -2.26 -0.20 3.74; C13 -3.62 -1.11 2.38; H14 -4.04 -0.16 0.98; H15 -3.45 -2.18 2.40; N16 -4.66 -0.79 3.26; C17 -5.10 0.59 3.33; H18 -5.82 0.71 4.15; H19 -5.60 0.89 2.37; H20 -4.26 1.27 3.49; C21 -5.75 -1.76 3.37; H22 -6.26 -1.62 4.33; H23 -5.34 -2.78 3.32; H24 -6.49 -1.64 2.55; Si(s) -0.67 -0.68 0.03; Ni(s) -4.29 -1.49 0.16; Ni(s) -4.89 1.00 -0.04"}}, "notes": ["In RPBE the reactant lies above the free molecule at this structure, so that method's rates here mean little.", "No barrier was sought between the gas and its adsorbed state."], "run_times": ["a search for a fragment's poses with the learned potential PET-MAD (104 atoms): 955 s on 16 vCPUs (AMD EPYC).", "a search for a step's saddles with the learned potential PET-MAD (104 atoms): 1,745 s on 16 vCPUs (AMD EPYC).", "rev-vdW-DF2 search for a saddle and its ends in our DFT code, with the learned potential PET-MAD choosing the steps, 2 runs (104 atoms): 575 to 1,123 s each on 16 vCPUs (AMD EPYC).", "rev-vdW-DF2 relaxation of a slab in our DFT code (80 atoms): 40 s on 16 vCPUs (Intel Xeon).", "rev-vdW-DF2 single point on a slab in our DFT code, with a search for lower electronic states, 3 runs (80 to 104 atoms): 38 to 545 s each on 16 vCPUs (AMD EPYC, Intel Xeon).", "r²SCAN+rVV10 single point on a slab in our DFT code, with a search for lower electronic states, 2 runs (80 to 104 atoms): 477 to 578 s each on 16 vCPUs (Intel Xeon).", "optB88-vdW single point on a slab in our DFT code, with a search for lower electronic states, 2 runs (80 to 104 atoms): 35 to 111 s each on 16 vCPUs (AMD EPYC, Intel Xeon).", "RPBE single point on a slab in our DFT code, with a search for lower electronic states, 2 runs (80 to 104 atoms): 28 to 50 s each on 16 vCPUs (AMD EPYC, Intel Xeon).", "searches for saddles and their ends with a learned potential, and not DFT (104 atoms): 27 s on one shared H100.", "rev-vdW-DF2 force constants of an adsorbate by finite differences in our DFT code, 4 runs (104 atoms): 606 to 1,755 s each on 16 vCPUs (Intel Xeon)."]}